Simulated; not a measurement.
{"formula": "ZnS2O7", "space_group": "P-1", "property": "relaxed structure and formation energy", "method": {"name": "r²SCAN", "program": "dft", "known_error": "On oxides and halides in our tests, it missed measured formation enthalpies by 0.07 eV per atom and volumes by 1% on average. Its competing phases and elements may have used any of our builds. Put on one zero, their energies agreed within 0.13 meV per atom in nine of ten, but about one magnetic run in fifty ended in another state."}, "notes": ["The hull is built from a list of measured and predicted phases of these elements, in the same method. Most of those were relaxed by a learned potential and then loosely by DFT, which in a few left the potential's cell as it was.", "A label such as Zn1 counts that element's sites, in the structure's order.", "The formation energy is relative to hcp Zn, orthorhombic S₈ and O₂ molecules.", "Our list of phases has no other structure of this formula, so none was compared.", "The gap in r²SCAN is typically 20 to 30% too narrow, by our tests."], "values": {"formation_energy_eV_per_atom": -1.439, "energy_above_hull_meV_per_atom": 0, "cohesive_energy_eV_per_atom": 4.17, "band_gap_eV": 5.64, "gap_is_direct": true, "least_direct_gap_eV": 5.64, "density_g_per_cm3": 3.03, "volume_Å3_per_atom": 13.23, "magnetic_order": "none", "dimensions_of_bonding": 3, "is_polar": false, "nearest_neighbours_Å": {"S–O": 1.44, "Zn–O": 2.06}, "neighbours": {"Zn1 and Zn2": "6 O at 2.06 to 2.08 Å [ZnO₆ octahedron]", "S1 and S2": "4 O (3 at 1.44 to 1.45 and 1 at 1.64 Å)", "O1, O2, O3, O4, O6 and O7": "1 S at 1.44 to 1.45 Å and 1 Zn at 2.06 to 2.08 Å (S–O–Zn 132 to 153°)", "O5": "2 S at 1.64 Å (123° apart)"}, "lowest_mixture_of_other_formulas": [{"formula": "ZnSO4", "space_group": "Cmcm", "share_of_atoms": 0.6, "formation_energy_eV_per_atom": -1.568, "structure_is_by_analogy": true}, {"formula": "SO3", "space_group": "P2_1/c", "share_of_atoms": 0.4, "formation_energy_eV_per_atom": -1.117, "structure_is_from": "the Materials Project"}], "energy_above_that_mixture_meV_per_atom": -52}, "structure": {"cell": {"a": 4.872, "b": 7.019, "c": 8.162, "alpha": 93.37, "beta": 94.23, "gamma": 107.41}, "sites": [["Zn", "1a", 0, 0, 0], ["Zn", "1h", 0.5, 0.5, 0.5], ["S", "2i", 0.0259, 0.6528, 0.2732], ["S", "2i", 0.3626, 0.7445, 0.8147], ["O", "2i", 0.0977, 0.8241, 0.1778], ["O", "2i", 0.1425, 0.8444, 0.8191], ["O", "2i", 0.1228, 0.3228, 0.5833], ["O", "2i", 0.2654, 0.5736, 0.3048], ["O", "2i", 0.2092, 0.5135, 0.8567], ["O", "2i", 0.4131, 0.1934, 0.0498], ["O", "2i", 0.4609, 0.7342, 0.6521]], "relaxed_in": "r²SCAN", "before_relaxation": {"source": "a guess, made by putting other elements into another crystal's structure, and relaxing or resizing it with learned potentials", "space_group": "P-1", "cell": {"a": 4.892, "b": 6.942, "c": 8.234, "alpha": 92.7, "beta": 94.33, "gamma": 105.83}, "sites": [["Zn", "1a", 0, 0, 0], ["Zn", "1h", 0.5, 0.5, 0.5], ["S", "2i", 0.0018, 0.6451, 0.2667], ["S", "2i", 0.3689, 0.7501, 0.8132], ["O", "2i", 0.1017, 0.8086, 0.165], ["O", "2i", 0.1519, 0.8558, 0.8182], ["O", "2i", 0.1638, 0.3102, 0.6049], ["O", "2i", 0.2206, 0.5505, 0.3174], ["O", "2i", 0.2232, 0.5208, 0.862], ["O", "2i", 0.4031, 0.1885, 0.0572], ["O", "2i", 0.4547, 0.7335, 0.6494]]}}, "notes_on_the_results": {"notes": ["DFT reaches this structure both by itself and after a learned potential has taken the relaxation's first steps. No distortion of lower symmetry was looked for, except any that an order of spins or orbitals brings, so the crystal may be unstable against one.", "Through its 6 O, each Zn shares corners with 6 S. Through its 4 O, each S shares corners with 3 Zn and 1 S (S–O–S 123°).", "The ZnSO₄ in the mixture lies 2 meV per atom below a measured form, which is in space group Pnma (COD 9009831).", "No moments survive from a start with parallel spins.", "The band gap is direct, at Γ."]}, "run_times": {"relaxation_and_ground_state": ["The learned potential PET-MAD, first guess at the structure, which DFT may not use (20 atoms): 21 s on 4 vCPUs (AMD EPYC).", "r²SCAN single point, 3 runs (20 atoms): from 7 s (40 k-points, spin-polarised) to 11 s (160 k-points) on 16 vCPUs (AMD EPYC), summing to 26 s.", "r²SCAN relaxation, 3 runs (20 atoms): from 7 s (24 k-points, 3 steps) to 14 s (40 k-points, 9 steps) on 16 vCPUs (AMD EPYC), summing to 33 s.", "r²SCAN single point with band energies (20 atoms, 40 k-points, bands at 154 k-points): 15 s on 16 vCPUs (AMD EPYC).", "r²SCAN single point with band energies (20 atoms, 40 k-points, bands at 7 k-points): 11 s on 4 vCPUs (AMD EPYC).", "Together these used 22 vCPU-minutes."]}}